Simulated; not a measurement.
{"formula": "Ca2Zn(BO3)2", "space_group": "C2/m", "property": "Bader charges", "method": {"name": "r²SCAN, with Bader's analysis of the density", "program": "our DFT code", "known_error": "In our tests on over 100 crystals, our DFT code's and VASP's mean charges of an element differed by 0.01 e in the median, and by about 0.3 e at most, in perchlorates, where our DFT code's match a calculation with all the electrons."}, "notes": ["A Bader charge is not an oxidation state: in a salt it's usually smaller, and in an alloy it also counts how the atoms share the space.", "Our own script averages the atoms' charges, and gives any maximum of the density on a bond between two like atoms of a non-metal or metalloid to those atoms.", "The remaining notes are on the crystal's structure and ground state.", "The gap in r²SCAN is typically 20 to 30% too narrow, by our tests."], "structure": {"cell": {"a": 8.758, "b": 5.039, "c": 5.874, "beta": 117.71}, "sites": [["Ca", "4i", 0.2033, 0, 0.6842], ["Zn", "2a", 0, 0, 0], ["B", "4i", 0.4515, 0, 0.2409], ["O", "4i", 0.2772, 0, 0.1387], ["O", "8j", 0.0449, 0.2658, 0.2912]], "relaxed_in": "r²SCAN", "starting_structure": "a calculated one from the Open Quantum Materials Database"}, "values": {"mean_charges_e": {"Ca": 1.63, "Zn": 1.41, "B": 2.39, "O": -1.58}, "mean_basin_volumes_Å3": {"Ca": 11.5, "Zn": 8.5, "B": 1.5, "O": 13.4}}, "ground_state": {"method": "r²SCAN", "program": "our DFT code", "energy_above_hull_meV_per_atom": 44, "magnetic_order": "none"}, "run_times": {"this_property": ["Our DFT code, r²SCAN single point with Bader charges (11 atoms, 384 k-points): 21 s on 4 vCPUs (AMD EPYC)."]}}